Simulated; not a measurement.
{"formula": "Ca2Au2Al6Si3", "space_group": "I4mm", "property": "optical response and colour of a metal", "method": {"name": "r²SCAN", "program": "dft", "known_error": "In our tests on 21 metals, its reflectance near 633 nm missed the measured one by 4 percentage points in the median, but by 19 to 28 in copper, TiN and AuAl₂, and in an earlier test by 38 in VN."}, "notes": ["The spectrum is that of independent particles, without local fields or spin–orbit coupling. The free electrons' damping isn't calculated, but taken as 0.1 eV. The transitions between bands are smeared by 0.1 eV, and their lifetimes, which would smooth peaks and dips, are left out.", "A reflectance is a flat surface's at normal incidence, and the colour is that of its mirror reflection in daylight. They and ε are means over polarisations. The film is free-standing and has that mean ε, and the sunlight is AM1.5G. The sphere is far smaller than the wavelength, and a value for a range is a mean over photon energy. The dip is the lowest clear local minimum from 390 to 750 nm, and its place is only rough.", "The lowest plasmon is taken as the first energy at which ε₁ rises through zero with an ε₂ under 2, or under 5 if that zero is sharp. The strongest peak of energy loss can lie far higher. Over 8 eV ε₁ often grazes zero, so the plasmon can be many eV wide, and another zero could have counted. Its energy hasn't been tested against measurement."], "structure": {"cell": {"a": 4.237, "c": 27.371}, "sites": [["Ca", "2a", 0, 0, 0], ["Ca", "2a", 0, 0, 0.2987], ["Au", "2a", 0, 0, 0.1449], ["Au", "2a", 0, 0, 0.7559], ["Al", "4b", 0, 0.5, 0.0936], ["Al", "4b", 0, 0.5, 0.2018], ["Al", "4b", 0, 0.5, 0.3982], ["Si", "2a", 0, 0, 0.4506], ["Si", "2a", 0, 0, 0.5387], ["Si", "2a", 0, 0, 0.8461]], "relaxed_in": "r²SCAN", "starting_structure": "a calculated one, made by putting other elements into a structure from the Materials Project or the Crystallography Open Database and relaxing it with the learned potential PET-OMat"}, "values": {"unscreened_plasma_energy_of_free_electrons_eV": 3.86, "least_unscreened_plasma_energy_over_polarisations_eV": 1.52, "polarisation_of_plasmon_and_onset": "across c", "lowest_plasmon_eV": 14.7, "interband_onset_eV": null, "reflectance_percent": {"450 nm": 56, "550 nm": 51, "633 nm": 50, "650 nm": 50}, "permittivity_at_633_nm": {"ε1": 4.7, "ε2": 23}, "dip_in_reflectance": {"wavelength_nm": 580, "reflectance_percent": 49}, "interband_ε2": {"0.5 eV": 54, "0.75 eV": 42, "1 eV": 27, "1.25 eV": 27, "1.5 eV": 22, "2 eV": 23, "3 eV": 21, "5 eV": 6.8}, "colour_CIELAB": {"L*": 77, "a*": 0, "b*": -5, "C*": 5}, "sunlight_absorbed_by_an_opaque_piece_percent": 41, "daylight_through_a_10_nm_film_percent": 19, "width_of_hyperbolic_range_eV": 0.0, "absorption_of_a_small_sphere_in_water_um2_per_um3": {"400 to 700 nm": 11, "700 to 1350 nm": 6.0}, "mean_interband_ε2_from_800_to_2500_nm": 32}, "ground_state": {"method": "r²SCAN", "program": "dft", "energy_above_hull_meV_per_atom": 57, "magnetic_order": "none"}, "notes_on_the_results": {"notes": ["The free electrons' plasma energy is 3.86 eV (4.6 across c and 1.5 along c). The plasmon is given for light polarised across c, where the crystal conducts best. That polarisation's ε₁ first rises through zero at 1.71 eV, but with an ε₂ of 14 that is too damped to count as a plasmon. The lowest zero that is sharp, or has little loss, is the plasmon at 14.70 eV.", "For light polarised across c, the ε₂ of the transitions between bands is already over 1 at 0.3 eV, the lowest energy that is looked at, so no onset is given. A clear window, in which it stays under 1 just above the plasmon, is looked for only where the plasmon lies under 5 eV.", "At 633 nm, by axis, ε is 3.9 + 14i across c and 6.3 + 42i along c. Depending on the polarisation, it reflects 44% across c and 63% along c, a contrast of 19 points.", "The absorption of a small sphere of it in water has no strong, clear peak between 0.5 and 5 eV, but rises to 62 μm² per μm³ by 5 eV. The sphere's plasmon needs ε₁ near −3.5 and a small ε₂.", "From 0.3 eV, the lowest energy that is looked at, to 1.70 eV, ε₁ is negative for one polarisation and positive for another, and that is the widest of several such stretches. But to count as hyperbolic it has to be larger in size than ε₂ in both, and no such range is 0.05 eV wide. Within that stretch it comes nearest at 0.40 eV, where ε is −116 + 116i across c and 45 + 32i along c."]}, "run_times": {"this_property": ["r²SCAN single point with independent-particle optics (13 atoms, 256 k-points, 128-point k-mesh for the optics, 127 bands, k·p interpolation between the k-points): 2.1 min on 4 vCPUs (AMD EPYC)."]}}